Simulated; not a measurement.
{"formula": "WB4", "space_group": "P6_3/mmc", "property": "the elastic constants, and the bulk, shear and Young's moduli, in a hybrid", "method": {"name": "small strains in a hybrid, starting from the crystal as relaxed in HSEsol", "program": "dft", "run_in": "HSEsol", "as_run": ["The DFT code strained the relaxed crystal in HSEsol. Its stresses are corrected for a coarse k-mesh by runs of r²SCAN. r²SCAN has next to no gap there, so a second coarse mesh checks that correction."], "in_general": "The crystal is strained slightly along each independent direction, in the hybrid that relaxed it and its own magnetic order. Each cell's atoms are relaxed on a coarse k-mesh, and r²SCAN's change of stress on a fine one corrects for that, except in a magnetic or correlated insulator, or where a strain nearly closes r²SCAN's gap. The moduli are Hill's means at 0 K. The DFT code relaxes the crystal and each strained cell's atoms, and gives the stresses. Our own scripts combine them and fit the constants.", "caveats": ["Those differ slightly, which adds to the error of any difference between the runs, and can by itself fail a check.", "Two compounds called WB₄ have this group. This is the stoichiometric one, made under high pressure, and a model of the usual one, which is about WB₄.₂, is calculated apart."]}, "values": {"bulk_modulus_in_GPa": 323, "shear_modulus_in_GPa": 244, "Young's_modulus_in_GPa": 586}, "structure": {"cell": {"a": 2.929, "c": 10.896}, "sites": [["W", "2c", "1/3", "2/3", 0.25], ["B", "4f", "1/3", "2/3", 0.0459], ["B", "4f", "1/3", "2/3", 0.6116]], "relaxed_in": "HSEsol", "starting_structure": "a calculated one from the Open Quantum Materials Database"}, "notes_on_the_results": {"notes": ["The DFT code strained the relaxed crystal in HSEsol. Its stresses are corrected for a coarse k-mesh by runs of r²SCAN. r²SCAN has next to no gap there, so a second coarse mesh checks that correction.", "Elastic constants in GPa (atoms relaxed under strains of about 2%, x along a and y in the plane of a and b): C₁₁ = 613, C₁₂ = 134, C₁₃ = 105, C₃₃ = 1075, C₄₄ = 191.", "A polycrystal, by Hill's mean: bulk modulus 323 GPa, shear modulus 244 GPa, Young's modulus 586 GPa, Poisson's ratio 0.20.", "With 300 k-points on the coarse mesh in place of 243, the bulk and shear moduli are 323 and 244 GPa, and single strains' stiffnesses move by up to 1%.", "Held at HSEsol's lattice and not its own, and with its atoms relaxed, r²SCAN gives a bulk modulus of 329 GPa and a shear modulus of 241 GPa."], "on_the_method": {"caveats": ["With 300 k-points on the coarse mesh in place of 243, the bulk and shear moduli are 323 and 244 GPa, and single strains' stiffnesses move by up to 1%."]}}, "run_times": {"this_calculation": ["r²SCAN relaxation in a fixed cell for the elastic constants, 5 runs (10 atoms, 2,400 k-points): from 12 s (3 steps) to 82 s (5 steps) on 16 vCPUs, summing to 2.7 min.", "HSEsol relaxation in a fixed cell for the elastic constants, 4 runs (10 atoms, 243 k-points): from 68 s (3 steps) to 3.7 min (6 steps) on 16 vCPUs, summing to 9.0 min.", "r²SCAN single point for the elastic constants, 8 runs (10 atoms): from 3 s (243 k-points) to 4 s (300 k-points) on 4 vCPUs, summing to 28 s.", "r²SCAN single point for the elastic constants, 2 runs (10 atoms, 2,400 k-points): 5 to 6 s each on 4 vCPUs (AMD EPYC).", "r²SCAN single point for the elastic constants, 2 runs (10 atoms, 2,400 k-points): 6 to 8 s each on 16 vCPUs (AMD EPYC).", "HSEsol single point for the elastic constants, 4 runs (10 atoms, 300 k-points): 12 to 48 s each on 16 vCPUs, summing to 2.4 min.", "Together these used 3.9 vCPU-hours."]}}